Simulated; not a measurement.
{"step": "CH3NHCH2* → CH3NHCH* + H*", "face": "CoSi₂(111)", "about": "Part of a network of reactions for the thermal atomic layer deposition of CoSi2 on itself. The slab was cut from the crystal at rev-vdW-DF2's lattice (a = 5.349 Å), and is 10.7 Å thick, with its lowest 50% of atoms held and Si outermost. In rev-vdW-DF2 it had the lowest surface energy of 18 endings of 9 low-index faces that aren't polar, each in its smallest cell, at chemical potentials midway between those of the film's equilibria with its two neighbouring solids. In rev-vdW-DF2's tests of this slab with Cl, CO and an adatom, a finer k-mesh than the energies' moved an energy of adsorption by up to 0.02 eV (1.6%), a wider cell (where the site was the same) by 0.01 eV (1.2%), and more held layers by 0.09 eV (7.5%), where the percentages are of those energies' mean size.", "method": "Plane-wave PAW DFT in our DFT code. rev-vdW-DF2 made the structures and vibrations, from starts that learned potentials proposed, and r²SCAN+rVV10, optB88-vdW and RPBE are single points on those structures. optB88-vdW is close kin to rev-vdW-DF2, so their agreement shows little, and RPBE has no dispersion, so it binds large fragments too weakly. A star marks what is adsorbed. Each fragment is alone in its cell on a clean face, where a film that grows is crowded and rough. Energies are electronic, with no zero-point energy unless they say so. The slab is Co36Si72, with its lowest 54 atoms held, in a cell of 1.12 nm² by 27.5 Å, with a dipole correction. Its k-mesh is 2×2 shifted for structures and 3×3 shifted for energies, which are extrapolated from a Gaussian smearing of 0.2 eV. Each energy had a search for lower electronic states. rev-vdW-DF2's also tested for a magnet, and the other methods have spin only where it found one. Wavenumbers are with the slab held still, so by the reduced mass the stretch of a bond to one of its atoms is too low, by up to about half where that atom is much the lighter. Reactants and products are each at their lowest found, and apart, from runs that aren't among those timed here. Atoms count as bonded within 1.22 times the sum of their covalent radii plus 0.1 Å, and hollows of different stacking aren't told apart.", "search": "The learned potential PET-MAD began 18 scans and 40 guesses with the bonds half made, and refined the lowest, which it also tried at 24 other places. Another learned potential climbed from 32 copies of the lowest tops. DFT tried 3 of the lowest paths, and a lower one may exist. Moves between sites and conformers are taken to be faster than the step. One calculator jumped between all these structures, which is the likely cause of any warning on its trajectory's energy.", "known_errors": ["Against 15 barriers of small molecules on Ru, Rh, Ir and NiAl, derived from measurements (three are those of functionals that match molecular beams, one of them RPBE), the mean absolute error was 0.41 eV (46% of the mean size) in rev-vdW-DF2, 0.50 (55%) in r²SCAN+rVV10, 0.35 (39%) in optB88-vdW and 0.16 (18%) in RPBE. On average rev-vdW-DF2 put the 7 from the gas 0.56 eV (77%) too low, the 5 splittings on the surface 0.29 eV (31%) too low and the 3 recombinations 0.28 eV (22%) too high. In rev-vdW-DF2, 29 differences between them of over 0.2 eV (0.87 on average) were 58% off, and 86% had the right sign. So rev-vdW-DF2 missed our pass mark (0.2 eV and 25%, with differences under 50% off and 85% right in sign). RPBE met it. Trends between faces are barely tested. No measured case had a halogen, a precursor or a large ligand, or was on Mo or a silicide.", "A random 162 steps were searched again on PET-MAD alone, about three times as hard and from another seed. In rev-vdW-DF2 its top was over 0.1 eV lower (about 14% of a typical barrier) in 24, and that much higher in 11. Only 10 of the lower ones were converged saddles that lead to the products, and those were at most 0.5 eV lower.", "As a test of the program alone, VASP made r²SCAN+rVV10 single points on the same structures for 1099 steps of smaller fragments without spin. Its barriers differed from our DFT code's by a mean 0.004 eV (0.6% of their mean size), and by at most 0.03."], "outcome": "The top is a saddle that was converged on DFT's forces, with a negative curvature along its mode. DFT relaxations from its two sides gave the structures before and after it. Those could stop at 0.05 eV/Å, so either may be a shelf and no true minimum.", "top_above_the_reactants_eV": {"rev-vdW-DF2": 0.57, "r²SCAN+rVV10": 0.59, "optB88-vdW": 0.58, "RPBE": 0.47, "range": "0.12 eV, 22% of their mean size (0.02 eV without RPBE)"}, "reaction_energy_eV": {"rev-vdW-DF2": 0.11, "r²SCAN+rVV10": 0.1, "optB88-vdW": 0.13, "RPBE": 0.15, "range": "0.05 eV, 41% of their mean size (0.03 eV without RPBE)", "signs": "agree"}, "rates": {"about": "By transition-state theory, at kT/h over the highest in free energy of the top and the two sides, with no tunnelling, diffusion or count of equivalent paths. Where two fragments meet, a constant is per site, and is to be multiplied by both coverages. The adsorbate's atoms vibrate harmonically on a rigid slab, with imaginary modes and those under 50 cm⁻¹ raised to that, which understates the entropy of what is loosely bound.", "°C": [200, 300, 400], "forward": {"rev-vdW-DF2_zero_point_change_to_the_top_eV": -0.18, "rev-vdW-DF2_prefactor_over_the_top_at_300_°C_per_s": "3.6e+13", "log10_rate_constant_per_s": {"rev-vdW-DF2": [9.3, 10.1, 10.7], "r²SCAN+rVV10": [9.1, 10.0, 10.6], "optB88-vdW": [9.3, 10.1, 10.7], "RPBE": [10.4, 11.0, 11.5], "range": [1.3, 1.0, 0.9], "range_without_RPBE": [0.2, 0.1, 0.1]}}, "backward": {"rev-vdW-DF2_zero_point_change_to_the_top_eV": -0.05, "rev-vdW-DF2_prefactor_over_the_top_at_300_°C_per_s": "6.4e+13", "log10_rate_constant_per_s": {"rev-vdW-DF2": [9.3, 10.2, 10.8], "r²SCAN+rVV10": [9.0, 9.9, 10.5], "optB88-vdW": [9.5, 10.3, 10.9], "RPBE": [10.8, 11.4, 11.8], "range": [1.8, 1.5, 1.3], "range_without_RPBE": [0.5, 0.4, 0.4]}}}, "in_rev-vdW-DF2": {"apart": {"CH3NHCH2*": "C to 1 Co; N to 1 Si", "CH3NHCH*": "C to 1 Co and 1 Si; N to 1 Si", "H*": "H to 1 Co and 1 Si"}, "along_the_path": {"before": {"eV_against_the_top_on_the_structures_mesh": -0.08, "parting_C1–H2_Å": 1.23, "bonded": "C to 1 Si; H to 1 Co"}, "top": {"eV_against_the_top_on_the_structures_mesh": 0.0, "parting_C1–H2_Å": 1.57, "bonded": "C to 1 Si; H to 1 Co"}, "after": {"eV_against_the_top_on_the_structures_mesh": -0.23, "parting_C1–H2_Å": 2.46, "bonded": "C to 1 Si; H to 1 Co and 1 Si"}}, "at_the_top": {"bonds_to_the_slab_Å": {"C1–Si(s)": [1.88], "H2–Co(s)": [1.58]}, "own_bonds_Å": {"C1–H3": 1.1, "C1–N4": 1.36, "N4–H5": 1.03, "N4–C6": 1.45, "C6–H7": 1.1, "C6–H8": 1.11, "C6–H9": 1.1}, "bader_charge_e": -0.52, "bader_charges_e": {"C1": -0.18, "H2": -0.12, "H3": 0.06, "N4": -1.07, "H5": 0.38, "C6": 0.35, "H7": 0.02, "H8": 0.01, "H9": 0.03}, "work_function_eV": {"clean": 5.15, "with_it": 4.33}, "d_band_centre_of_the_bonded_atoms_when_clean_eV": -1.26, "largest_move_of_a_slab_atom_Å": 0.16, "wavenumbers_cm-1": "653i 59 72 148 180 211 278 303 567 636 683 977 991 1093 1117 1241 1283 1408 1430 1438 1479 1650 2872 2987 2988 3041 3329", "structure_Å": "C1 0.00 0.00 1.61; H2 1.17 0.88 1.04; H3 -0.36 0.92 2.10; N4 0.56 -0.92 2.44; H5 0.73 -1.84 2.03; C6 1.51 -0.50 3.46; H7 1.07 0.30 4.07; H8 2.44 -0.12 3.00; H9 1.75 -1.35 4.11; Si(s) -0.85 -0.49 0.00; Co(s) 1.16 0.66 -0.53"}}, "run_times": ["a search for a fragment's poses with the learned potential PET-MAD (117 atoms): 631 s on 16 vCPUs (AMD EPYC).", "a search for a step's saddles with the learned potential PET-MAD (117 atoms): 1,947 s on 16 vCPUs (Intel Xeon).", "rev-vdW-DF2 search for a saddle and its ends in our DFT code, with the learned potential PET-MAD choosing the steps (117 atoms): 2,242 s on 16 vCPUs (Intel Xeon).", "rev-vdW-DF2 relaxation of a slab in our DFT code (108 atoms): 32 s on 16 vCPUs (AMD EPYC).", "rev-vdW-DF2 single point on a slab in our DFT code, with a search for lower electronic states, 3 runs (108 to 117 atoms): 19 to 284 s each on 16 vCPUs (AMD EPYC).", "r²SCAN+rVV10 single point on a slab in our DFT code, with a search for lower electronic states, 2 runs (108 to 117 atoms): 115 to 682 s each on 16 vCPUs (AMD EPYC, Intel Xeon).", "optB88-vdW single point on a slab in our DFT code, with a search for lower electronic states, 2 runs (108 to 117 atoms): 45 to 138 s each on 16 vCPUs (AMD EPYC, Intel Xeon).", "RPBE single point on a slab in our DFT code, with a search for lower electronic states, 2 runs (108 to 117 atoms): 34 to 111 s each on 16 vCPUs (AMD EPYC, Intel Xeon).", "searches for saddles and their ends with a learned potential, and not DFT (117 atoms): 7 s on one shared H100.", "rev-vdW-DF2 force constants of an adsorbate by finite differences in our DFT code, 2 runs (117 atoms): 1,170 to 2,115 s each on 16 vCPUs (Intel Xeon)."]}